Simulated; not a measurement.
{"formula": "MnPd8As2", "space_group": "Cm", "property": "Bader charges", "method": {"name": "r²SCAN, with Bader's analysis of the density", "program": "our DFT code", "known_error": "In our tests on over 100 crystals, our DFT code's and VASP's mean charges of an element differed by 0.01 e in the median, and by about 0.3 e at most, in perchlorates, where our DFT code's match a calculation with all the electrons."}, "notes": ["Sites are numbered by element in the order of the structure's list, and are given only where an element's atoms differ by 0.05 e or more.", "A Bader charge is not an oxidation state: in a salt it's usually smaller, and in an alloy it also counts how the atoms share the space.", "Our own script averages the atoms' charges, and gives any maximum of the density on a bond between two like atoms of a non-metal or metalloid to those atoms.", "Electrons between the atoms, as in an electride, count as an atom's unless the density has a maximum there.", "The remaining notes are on the crystal's structure and ground state.", "r²SCAN can give a metal moments that are too large, or that the real one lacks, and can choose the wrong order."], "caution": "The crystal's structure or ground state is in some doubt; see the notes after the results.", "values": {"mean_charges_e": {"Mn": 0.96, "Pd": -0.17, "As": 0.21}, "charges_of_unlike_sites_e": {"Pd1": -0.19, "Pd2": -0.22, "Pd3": -0.13, "Pd4": -0.17, "Pd5": -0.19}, "mean_basin_volumes_Å3": {"Mn": 11.8, "Pd": 16.2, "As": 14.2}}, "structure": {"cell": {"a": 6.852, "b": 12.757, "c": 4.829, "beta": 126.29}, "sites": [["Mn", "2a", 0, 0, 0], ["Pd", "2a", 0.3792, 0, 0.6906], ["Pd", "2a", 0.5879, 0, 0.3799], ["Pd", "4b", 0.2519, 0.3098, 0.7739], ["Pd", "4b", 0.2655, 0.1723, 0.247], ["Pd", "4b", 0.4777, 0.3833, 0.478], ["As", "4b", 0.0356, 0.3402, 0.047]], "relaxed_in": "r²SCAN", "starting_structure": "a calculated one from the Alexandria database"}, "ground_state": {"method": "r²SCAN", "program": "our DFT code", "energy_above_hull_meV_per_atom": 66, "magnetic_order": "antiferromagnetic", "kind_of_order_is_decided_in_this_method": false}, "notes_on_the_results": {"notes": ["The remaining notes are on the crystal's structure and ground state.", "The magnetic order is undecided, since the lowest states are too close to rank with confidence."]}, "run_times": {"this_property": ["Our DFT code, r²SCAN single point with Bader charges (22 atoms, 240 k-points, spin-polarised): 6.3 min on 16 vCPUs (Intel Xeon)."]}}